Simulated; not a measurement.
{"formula": "BeSnAsP", "space_group": "Cc", "property": "quasiparticle band gap", "method": {"name": "G₀W₀ from r²SCAN, without phonons or spin–orbit coupling, but for the values that name the coupling", "program": "dft", "known_error": "In our tests on 16 semiconductors with heavy atoms, none an oxide, G₀W₀ from r²SCAN missed the measured band gap by 0.2 eV on average without spin–orbit coupling, and by 0.13 with it."}, "notes": ["For the gap with spin–orbit coupling, each band edge is moved as the coupling moves it in r²SCAN.", "The DFT code gives the quasiparticle levels, and our own scripts extrapolate them in plane waves and k-points and interpolate them onto a denser mesh of k-points.", "Coordinates of k are in the reciprocal axes of the conventional cell."], "structure": {"cell": {"a": 7.8, "b": 7.793, "c": 6.754, "beta": 125}, "sites": [["Be", "4a", 0, 0.1161, 0], ["Sn", "4a", 0.0118, 0.3711, 0.4994], ["As", "4a", 0.354, 0.152, 0.2493], ["P", "4a", 0.406, 0.4002, 0.7498]], "relaxed_in": "r²SCAN", "starting_structure": "a calculated one from the Open Quantum Materials Database"}, "values": {"band_gap_eV": 1.58, "gap_type": "indirect", "valence_top_at": "Γ", "conduction_bottom_at": "near k = (0.01, 0, 0.35)", "least_direct_gap_eV": 1.71, "least_direct_gap_at": "near k = (0.02, 0, −0.05)", "numerical_error_eV": 0.06, "quasiparticle_weight_at_valence_top": 0.78, "quasiparticle_weight_at_conduction_bottom": 0.79, "gap_between_the_same_states_in_r²SCAN_eV": 1.01, "gap_between_the_same_states_with_bare_exchange_eV": 6.0, "band_gap_with_spin_orbit_eV": 1.53, "least_direct_gap_with_spin_orbit_eV": 1.66}, "ground_state": {"method": "r²SCAN", "program": "dft", "energy_above_hull_meV_per_atom": 5, "band_gap_eV": 1.01, "band_gap_with_spin_orbit_eV": 0.96, "magnetic_order": "none"}, "notes_on_the_results": {"notes": ["On 72 k-points, with the screening and the empty bands cut off at 100 eV, G₀W₀'s gap is an unconverged 1.43 eV. Extrapolating the mesh, from 32 and 72 points, changes that by +0.02 eV. Extrapolating the basis, by runs with harder PAW files and cutoffs of up to 260 eV on a coarser mesh, and by a remainder that is fitted to higher cutoffs in small cells, changes it by +0.13 eV. An edge lies between the mesh's points, where the correction is interpolated. The numerical error is about ±0.06 eV, mostly from the basis."]}, "run_times": {"this_property": ["G₀W₀@r²SCAN quasiparticle energies with their ground state, 5 runs (8 atoms): from 11 s (4 k-points, 418 bands, 100 eV screening cutoff) to 59 s (4 k-points, 1,647 bands, 260 eV screening cutoff) on 4 vCPUs (AMD EPYC), summing to 2.8 min.", "G₀W₀@r²SCAN quasiparticle energies with their ground state (8 atoms, 72 k-points, 418 bands, 100 eV screening cutoff): 39 s on 16 vCPUs (Intel Xeon).", "r²SCAN single point with band energies, 2 runs (8 atoms, 60 k-points): 5 s (bands at 4 k-points) and 8 s (bands at 29 k-points) on 4 vCPUs (AMD EPYC).", "r²SCAN+SOC single point with band energies (8 atoms, 60 k-points, with a search for the band edges over many further k-points): 13 s on 16 vCPUs (Intel Xeon).", "Together these used 26 vCPU-minutes."]}}